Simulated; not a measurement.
{"formula": "K6CdO4", "space_group": "P6_3mc", "property": "surface energy and band edges", "of": {"face": "(1 1 -2 0)", "termination": "K (out of KO), with O (out of KO) at 0.62 Å and K at 0.77 Å beneath it as cut"}, "method": {"name": "r²SCAN on a slab, with HSE06 for the band edges that are marked so", "program": "dft", "known_error": "In our tests on ten faces, ionisation energies were on average 0.4 eV off in HSE06 and 0.8 in r²SCAN, and up to 1.1 and 1.7 too low (MgO), and seven faces' affinities 0.3 and 0.4 eV off on average, and up to 0.9 and 1.2; the surface energy is untested."}, "notes": ["The band edges are the crystal's own, and leave out the face's states in the gap.", "The cut isn't flat, but goes round some atoms.", "The cut breaks 16.1 K–O (2.70 to 3.08 Å) bonds per nm², for the two new faces together.", "The slab is bare and stoichiometric. A learned potential (PET-OMat) chose its cut and starting positions, from which r²SCAN relaxed it, with its middle held. A reconstruction may have been missed.", "The remaining notes are on the crystal's structure and ground state.", "The gap of an oxide of Zn, Cd, In or tetravalent Sn in r²SCAN is often half the real one."], "caution": "Some of these results are doubtful; see the notes after them.", "structure": {"cell": {"a": 8.659, "c": 6.617}, "sites": [["K", "6c", 0.1439, 0.8561, 0], ["K", "6c", 0.4634, 0.5366, 0.3311], ["Cd", "2b", "1/3", "2/3", 0.7214], ["O", "2b", "1/3", "2/3", 0.0544], ["O", "6c", 0.192, 0.808, 0.61]], "relaxed_in": "r²SCAN", "starting_structure": "a calculated one from the Materials Project", "slab": {"atoms": 110, "thickness_A": 21.6, "surface_cell": {"a": 6.62, "b": 15.0, "gamma": 90.0}}}, "values": {"surface_energy_J_per_m2": 0.34, "ionisation_energy_eV": 2.08, "electron_affinity_eV": -0.08, "ionisation_energy_hse06_eV": 2.61, "electron_affinity_hse06_eV": -0.41, "gap_at_face_eV": 1.38, "empty_surface_states_below_conduction_bottom_eV": 0.78, "tensile_surface_stress_averaged_over_directions_N_per_m": 0.1, "outer_atoms_move_out_from_slab_middle_A": {"K": -0.08}}, "ground_state": {"method": "r²SCAN", "program": "dft", "energy_above_hull_meV_per_atom": 0, "magnetic_order": "none"}, "notes_on_the_results": {"notes": ["Those differ slightly, which adds to the error of any difference between the runs, and can by itself fail a check.", "The lowest of the face's empty states lies only 0.70 eV under the vacuum level, and so may reach well outside the face."]}, "run_times": {"this_property": ["The learned potential PET-OMat, first guess at the structure, which DFT may not use (22 atoms): 11 s on 4 vCPUs (AMD EPYC).", "The learned potential PET-OMat, screening and relaxations of candidate slabs, 3 runs (at most 128 atoms): from 1.9 min (1 face) to 8.3 min (12 faces) on 16 vCPUs (AMD EPYC), summing to 13 min.", "r²SCAN relaxation in a fixed cell, 5 runs (cell with vacuum): from 29 s (44 atoms, 6 k-points, 6 steps) to 1.7 min (88 atoms, 4 k-points, 6 steps) on 16 vCPUs (AMD EPYC), summing to 5.1 min.", "r²SCAN single point, 10 runs: from 18 s (44 atoms, 24 k-points) to 10 min (132 atoms, 28 k-points, cell with vacuum) on 16 vCPUs, summing to 24 min.", "r²SCAN single point, 4 runs: from 18 s (22 atoms, 48 k-points) to 53 s (44 atoms, 4 k-points, cell with vacuum) on 4 vCPUs (AMD EPYC), summing to 2.4 min.", "r²SCAN single point with band energies, 2 runs (cell with vacuum): 77 s (66 atoms, 12 k-points, bands at 16 k-points) and 3.0 min (110 atoms, 8 k-points, bands at 14 k-points) on 16 vCPUs (AMD EPYC).", "r²SCAN single point with band energies (22 atoms, 36 k-points, bands at 1 k-point): 22 s on 4 vCPUs (AMD EPYC).", "HSE06 single point with band energies (22 atoms, 36 k-points, bands at 4 k-points): 82 s on 16 vCPUs (AMD EPYC).", "HSE06 single point, 2 runs (cell with vacuum): 54 s (44 atoms, 4 k-points) and 70 s (66 atoms, 2 k-points) on 16 vCPUs (AMD EPYC).", "r²SCAN relaxation in a fixed cell, 2 runs (132 atoms, cell with vacuum): 60 min (15 k-points, 5 steps) and 2.4 h (6 k-points, 14 steps) on 16 vCPUs (AMD EPYC).", "r²SCAN single point (132 atoms, 28 k-points, cell with vacuum): 16 min on 32 vCPUs (AMD EPYC).", "r²SCAN single point with band energies (132 atoms, 28 k-points, bands at 14 k-points, cell with vacuum): 31 min on 32 vCPUs (AMD EPYC).", "Together these used 93 vCPU-hours.", "These runs were for 3 cuts of its faces together."]}}